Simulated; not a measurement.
{"formula": "Co(SCN)2", "space_group": "C2/m", "property": "band gap and magnetic moments under pressure", "method": {"name": "r²SCAN+rVV10, from cells of slightly less and more volume with the shape and atoms relaxed, at 0 K", "program": "dft", "known_error": "In our tests of r²SCAN on nine mostly stiff crystals without moments, the gap's dE/d ln V was on average 1.0 eV from the measured one and its dE/dP 7 meV per GPa, though a soft crystal's error per GPa can be many times that, and those tests say nothing of a magnet's slopes."}, "notes": ["Its molecules, chains or layers are only weakly bound to one another, so the modulus, and any slope per GPa, is rough.", "The remaining notes are on the crystal's structure and ground state.", "Without a U, the gap in r²SCAN+rVV10 of a compound with moments on an open d shell can be several times too narrow.", "r²SCAN+rVV10 can choose the wrong magnetic order, or give one to a crystal that really has none."], "caution": "Some of these results are doubtful; see the notes after them.", "structure": {"cell": {"a": 10.202, "b": 3.589, "c": 5.943, "beta": 105.62}, "sites": [["Co", "2a", 0, 0, 0], ["C", "4i", 0.2344, 0, 0.79], ["N", "4i", 0.1316, 0, 0.8404], ["S", "4i", 0.3847, 0, 0.7383]], "relaxed_in": "r²SCAN+rVV10", "starting_structure": "a measured one from the Crystallography Open Database"}, "values": {"gap_slope_with_pressure_meV_per_GPa": -0.5, "gap_slope_with_log_volume_eV": 0.01, "least_direct_gap_slope_with_log_volume_eV": 0.01, "log_moment_slope_with_log_volume": 0.12, "hydrostatic_bulk_modulus_GPa": 24.5}, "ground_state": {"method": "r²SCAN+rVV10", "program": "dft", "energy_above_hull_meV_per_atom": 360, "band_gap_eV": 0.32, "magnetic_order": "antiferromagnetic", "kind_of_order_is_decided_in_this_method": false}, "notes_on_the_results": {"notes": ["With 1% less and more volume (steps of 0.01 in ln V), and the shape and atoms relaxed, in the same magnetic order, the pressure changes by +0.26 and −0.23 GPa, which is a bulk modulus of 24.5 GPa. Each 1% of volume changes a by 0.07%, b by 0.21% and c by 0.71%, and the angles too.", "The r²SCAN+rVV10 gap changes by 0 meV when squeezed and by 0 meV when stretched, so dE/d ln V is 0.01 eV and dE/dP is −0.5 meV per GPa.", "The gap stays direct, so the least direct gap has nearly the same slope.", "The integral of the spin density's size, which is 0.17 μB per atom, changes by −0.13% when squeezed and by +0.12% when stretched, so d ln m/d ln V is 0.12.", "Its elastic constants didn't settle whether the structure is mechanically stable, and these results are for it with its symmetry kept.", "A slope of under 1 eV in the volume is within the method's error, so even its sign is unsure.", "The remaining notes are on the crystal's structure and ground state.", "Its volume ends 10% smaller than in the measured structure from which it began. The calculation leaves out thermal and zero-point expansion.", "An atom of Co has a shortest bond of 1.84 Å, against 2.03 in the starting structure. So it may have ended in a lower spin state than the real crystal's, and then the structure, moments and gap aren't the real one's.", "The magnetic order is undecided, since the lowest states are too close to rank with confidence."]}, "run_times": {"this_property": ["r²SCAN+rVV10 relaxation in a fixed cell, 7 runs (14 atoms, 225 k-points, spin-polarised): from 10 s (1 step) to 31 s (4 steps) on 16 vCPUs (AMD EPYC), summing to 2.1 min.", "r²SCAN+rVV10 single point with band energies, 3 runs (14 atoms, 225 k-points, bands at 54 k-points, spin-polarised): 10 to 13 s each on 16 vCPUs (AMD EPYC), summing to 36 s.", "Together these used 44 vCPU-minutes."]}}